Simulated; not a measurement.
{"series": "Core levels of the products of the adsorption of the chlorosilanes on bare monoclinic ZrO₂(-111)", "what_changes": "the number of Cl", "about": "These values are gathered from the members' own records, and the series may have further members that aren't given here. A pair of members is compared in the methods that have both. The methods disagree on it if two put it in opposite orders, each by more than any stated margin, and it's otherwise too close to tell if one is within that margin. Signs are counted likewise. A percentage is null where the mean size is within the margin. Agreement between methods doesn't show that they're right.", "quantities": [{"quantity": "Si 2p3/2 binding energy from the clean face's vacuum level, in eV", "methods_and_checks": ["Plane-wave PAW DFT in VASP 6.6.1, as the difference of total energies with and without a core hole, corrected on a surface for the hole's periodic images. Each functional takes the same structure, which r²SCAN+rVV10 in our DFT code relaxed, mostly from a learned potential's proposal. Each element's binding energies are tied to one measured line, so the functionals' agreement on their size shows little, and it's their changes between members that test them. The runs have a frozen core, and on our test molecules r²SCAN's 2p shifts of Al, Si, P and S were on average 6 to 7% larger than all-electron PySCF's, by up to 0.6 eV, and some metals' were off by as large a share or more. A small shift whose initial- and final-state parts nearly cancel can be off by a larger one. A member with unlike atoms of an element gives the sort that its note names. Unless the quantity names an element, that atom can be of another element from one member to the next, as the one that binds comes first. Outside metals each face has its own zero, its vacuum level, so a change of binding energy between faces includes that of their potentials, and spectra wouldn't show it as it stands. Members can differ in their site and coverage, and their own records have the known errors."], "members": [{"member": "SiH4", "note": "2p3/2 of Si in SiH3, bonded to 3 H, and to O of the surface; its sort is unchecked against measurements", "r²SCAN": 105.71, "HSE06": 105.76, "PBEsol": 105.64}, {"member": "SiH3Cl", "note": "2p3/2 of Si in SiH3, bonded to 3 H, and to O of the surface; its sort is unchecked against measurements", "r²SCAN": 106.37, "HSE06": 106.43, "PBEsol": 106.27}, {"member": "SiH2Cl2", "note": "2p3/2 of Si in ClH2Si, bonded to 2 H and Cl, and to O of the surface; its sort is unchecked against measurements", "r²SCAN": 107.26, "HSE06": 107.36, "PBEsol": 107.11}, {"member": "SiHCl3", "note": "2p3/2 of Si in Cl2HSi, bonded to H and 2 Cl, and to O of the surface; its sort is unchecked against measurements", "r²SCAN": 108.19, "HSE06": 108.31, "PBEsol": 108.0}, {"member": "SiCl4", "note": "2p3/2 of Si in Cl3Si, bonded to 3 Cl, and to O of the surface; its sort is unchecked against measurements", "r²SCAN": 108.79, "HSE06": 108.91, "PBEsol": 108.55}], "agreement": {"margin": 0.1, "all methods": {"on_each_member's_sign": {"agree": 5, "disagree": 0}, "on_each_pair's_order": {"agree": 10, "disagree": 0}}, "HSE06 against r²SCAN": {"on_each_member's_sign": {"agree": 5, "disagree": 0}, "on_each_pair's_order": {"agree": 10, "disagree": 0}, "mean_difference": 0.09, "mean_absolute_difference_as_percent_of_the_mean_size": 0.1, "mean_absolute_difference_in_changes_between_members_as_percent_of_their_mean_size": 2.5}, "PBEsol against r²SCAN": {"on_each_member's_sign": {"agree": 5, "disagree": 0}, "on_each_pair's_order": {"agree": 10, "disagree": 0}, "mean_difference": -0.15, "mean_absolute_difference_as_percent_of_the_mean_size": 0.1, "mean_absolute_difference_in_changes_between_members_as_percent_of_their_mean_size": 5.4}}}, {"quantity": "shift of the named atom's line from the free molecule's, in eV", "methods_and_checks": ["Plane-wave PAW DFT in VASP 6.6.1, as the difference of total energies with and without a core hole, corrected on a surface for the hole's periodic images. Each functional takes the same structure, which r²SCAN+rVV10 in our DFT code relaxed, mostly from a learned potential's proposal. Each element's binding energies are tied to one measured line, so the functionals' agreement on their size shows little, and it's their changes between members that test them. The runs have a frozen core, and on our test molecules r²SCAN's 2p shifts of Al, Si, P and S were on average 6 to 7% larger than all-electron PySCF's, by up to 0.6 eV, and some metals' were off by as large a share or more. A small shift whose initial- and final-state parts nearly cancel can be off by a larger one. A member with unlike atoms of an element gives the sort that its note names. Unless the quantity names an element, that atom can be of another element from one member to the next, as the one that binds comes first. Outside metals each face has its own zero, its vacuum level, so a change of binding energy between faces includes that of their potentials, and spectra wouldn't show it as it stands. Members can differ in their site and coverage, and their own records have the known errors."], "members": [{"member": "SiH4", "note": "2p3/2 of Si in SiH3, bonded to 3 H, and to O of the surface; counted from free SiH4's Si bonded to 4 H; its sort is unchecked against measurements", "r²SCAN": -1.39, "HSE06": -1.34, "PBEsol": -1.46}, {"member": "SiH3Cl", "note": "2p3/2 of Si in SiH3, bonded to 3 H, and to O of the surface; counted from free SiH3Cl's Si bonded to 3 H and Cl; its sort is unchecked against measurements", "r²SCAN": -1.68, "HSE06": -1.63, "PBEsol": -1.72}, {"member": "SiH2Cl2", "note": "2p3/2 of Si in ClH2Si, bonded to 2 H and Cl, and to O of the surface; counted from free SiH2Cl2's Si bonded to 2 H and 2 Cl; its sort is unchecked against measurements", "r²SCAN": -1.59, "HSE06": -1.53, "PBEsol": -1.63}, {"member": "SiHCl3", "note": "2p3/2 of Si in Cl2HSi, bonded to H and 2 Cl, and to O of the surface; counted from free SiHCl3's Si bonded to H and 3 Cl; its sort is unchecked against measurements", "r²SCAN": -1.36, "HSE06": -1.3, "PBEsol": -1.39}, {"member": "SiCl4", "note": "2p3/2 of Si in Cl3Si, bonded to 3 Cl, and to O of the surface; counted from free SiCl4's Si bonded to 4 Cl; its sort is unchecked against measurements", "r²SCAN": -1.41, "HSE06": -1.37, "PBEsol": -1.43}], "agreement": {"margin": 0.1, "all methods": {"on_each_member's_sign": {"agree": 5, "disagree": 0}, "on_each_pair's_order": {"agree": 6, "disagree": 0, "too_close_to_tell": 4}}, "HSE06 against r²SCAN": {"on_each_member's_sign": {"agree": 5, "disagree": 0}, "on_each_pair's_order": {"agree": 6, "disagree": 0, "too_close_to_tell": 4}, "mean_difference": 0.052, "mean_absolute_difference_as_percent_of_the_mean_size": 3.5, "mean_absolute_difference_in_changes_between_members_as_percent_of_their_mean_size": 6.0}, "PBEsol against r²SCAN": {"on_each_member's_sign": {"agree": 5, "disagree": 0}, "on_each_pair's_order": {"agree": 6, "disagree": 0, "too_close_to_tell": 4}, "mean_difference": -0.04, "mean_absolute_difference_as_percent_of_the_mean_size": 2.7, "mean_absolute_difference_in_changes_between_members_as_percent_of_their_mean_size": 13.1}}}, {"quantity": "shift from the substrate's own line, of a surface atom that the species has changed, in eV", "methods_and_checks": ["Plane-wave PAW DFT in VASP 6.6.1, as the difference of total energies with and without a core hole, corrected on a surface for the hole's periodic images. Each functional takes the same structure, which r²SCAN+rVV10 in our DFT code relaxed, mostly from a learned potential's proposal. Each element's binding energies are tied to one measured line, so the functionals' agreement on their size shows little, and it's their changes between members that test them. The runs have a frozen core, and on our test molecules r²SCAN's 2p shifts of Al, Si, P and S were on average 6 to 7% larger than all-electron PySCF's, by up to 0.6 eV, and some metals' were off by as large a share or more. A small shift whose initial- and final-state parts nearly cancel can be off by a larger one. A member with unlike atoms of an element gives the sort that its note names. Unless the quantity names an element, that atom can be of another element from one member to the next, as the one that binds comes first. Outside metals each face has its own zero, its vacuum level, so a change of binding energy between faces includes that of their potentials, and spectra wouldn't show it as it stands. Members can differ in their site and coverage, and their own records have the known errors."], "members": [{"member": "SiH4", "note": "1s of surface O bonded to 2 Zr, and to Si of the species; its sort is unchecked against measurements", "r²SCAN": 0.52, "HSE06": 0.47, "PBEsol": 0.45}, {"member": "SiH3Cl", "note": "3d5/2 of surface Zr bonded to 6 O, and to Cl of the species; its sort is unchecked against measurements", "r²SCAN": 0.07, "HSE06": 0.07, "PBEsol": 0.05}, {"member": "SiH2Cl2", "note": "3d5/2 of surface Zr bonded to 6 O, and to Cl of the species; its sort is unchecked against measurements", "r²SCAN": 0.07, "HSE06": 0.07, "PBEsol": 0.06}, {"member": "SiHCl3", "note": "3d5/2 of surface Zr bonded to 6 O, and to Cl of the species; its sort is unchecked against measurements", "r²SCAN": 0.09, "HSE06": 0.09, "PBEsol": 0.07}, {"member": "SiCl4", "note": "3d5/2 of surface Zr bonded to 6 O, and to Cl of the species; its sort is unchecked against measurements", "r²SCAN": 0.07, "HSE06": 0.07, "PBEsol": 0.05}], "agreement": {"margin": 0.1, "all methods": {"on_each_member's_sign": {"agree": 1, "disagree": 0, "too_close_to_tell": 4}, "on_each_pair's_order": {"agree": 4, "disagree": 0, "too_close_to_tell": 6}}, "HSE06 against r²SCAN": {"on_each_member's_sign": {"agree": 1, "disagree": 0, "too_close_to_tell": 4}, "on_each_pair's_order": {"agree": 4, "disagree": 0, "too_close_to_tell": 6}, "mean_difference": -0.01, "mean_absolute_difference_as_percent_of_the_mean_size": 6.1, "mean_absolute_difference_in_changes_between_members_as_percent_of_their_mean_size": 10.9}, "PBEsol against r²SCAN": {"on_each_member's_sign": {"agree": 1, "disagree": 0, "too_close_to_tell": 4}, "on_each_pair's_order": {"agree": 4, "disagree": 0, "too_close_to_tell": 6}, "mean_difference": -0.028, "mean_absolute_difference_as_percent_of_the_mean_size": 17.1, "mean_absolute_difference_in_changes_between_members_as_percent_of_their_mean_size": 13.0}}}, {"quantity": "Cl 2p3/2 binding energy from the clean face's vacuum level, in eV", "methods_and_checks": ["Plane-wave PAW DFT in VASP 6.6.1, as the difference of total energies with and without a core hole, corrected on a surface for the hole's periodic images. Each functional takes the same structure, which r²SCAN+rVV10 in our DFT code relaxed, mostly from a learned potential's proposal. Each element's binding energies are tied to one measured line, so the functionals' agreement on their size shows little, and it's their changes between members that test them. The runs have a frozen core, and on our test molecules r²SCAN's 2p shifts of Al, Si, P and S were on average 6 to 7% larger than all-electron PySCF's, by up to 0.6 eV, and some metals' were off by as large a share or more. A small shift whose initial- and final-state parts nearly cancel can be off by a larger one. A member with unlike atoms of an element gives the sort that its note names. Unless the quantity names an element, that atom can be of another element from one member to the next, as the one that binds comes first. Outside metals each face has its own zero, its vacuum level, so a change of binding energy between faces includes that of their potentials, and spectra wouldn't show it as it stands. Members can differ in their site and coverage, and their own records have the known errors."], "members": [{"member": "SiH3Cl", "note": "2p3/2 of Cl, bonded to 2 Zr of the surface; its sort is unchecked against measurements", "r²SCAN": 203.23, "HSE06": 203.25, "PBEsol": 203.3}, {"member": "SiH2Cl2", "note": "2p3/2 of Cl, bonded to 2 Zr of the surface; its sort is unchecked against measurements", "r²SCAN": 203.3, "HSE06": 203.32, "PBEsol": 203.38}, {"member": "SiHCl3", "note": "2p3/2 of Cl, bonded to 2 Zr of the surface; its sort is unchecked against measurements", "r²SCAN": 203.33, "HSE06": 203.35, "PBEsol": 203.4}, {"member": "SiCl4", "note": "2p3/2 of Cl, bonded to 2 Zr of the surface; its sort is unchecked against measurements", "r²SCAN": 203.27, "HSE06": 203.28, "PBEsol": 203.34}], "agreement": {"margin": 0.1, "all methods": {"on_each_member's_sign": {"agree": 4, "disagree": 0}, "on_each_pair's_order": {"agree": 0, "disagree": 0, "too_close_to_tell": 6}}, "HSE06 against r²SCAN": {"on_each_member's_sign": {"agree": 4, "disagree": 0}, "on_each_pair's_order": {"agree": 0, "disagree": 0, "too_close_to_tell": 6}, "mean_difference": 0.0175, "mean_absolute_difference_as_percent_of_the_mean_size": 0.0, "mean_absolute_difference_in_changes_between_members_as_percent_of_their_mean_size": null}, "PBEsol against r²SCAN": {"on_each_member's_sign": {"agree": 4, "disagree": 0}, "on_each_pair's_order": {"agree": 0, "disagree": 0, "too_close_to_tell": 6}, "mean_difference": 0.0725, "mean_absolute_difference_as_percent_of_the_mean_size": 0.0, "mean_absolute_difference_in_changes_between_members_as_percent_of_their_mean_size": null}}}]}